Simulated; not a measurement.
{"formula": "BaSrPd2Al4", "space_group": "Amm2", "property": "plasma frequency and Fermi velocity", "method": {"name": "r²SCAN", "program": "The DFT code and BoltzTraP2 26.3.1", "known_error": "In our tests on 28 metals, its plasma frequencies missed the measured ones by 13% in the median and were mostly too high, most of all in the magnets Fe and FeSn, at 1.7 and 2.6 times the measured."}, "notes": ["BoltzTraP2 interpolated the bands from 1304 irreducible k-points. The sums over the Fermi surface are at 300 K, without spin–orbit coupling. The plasma frequency is Drude's, unscreened. All electrons are taken to have one mean free path λ, which isn't calculated. Correlations that make electrons heavier are left out."], "values": {"plasma_frequency_eV": 3.84, "rms_fermi_velocity_1e5_m_per_s": 5.68, "resistivity_times_mean_free_path_1e-16_ohm_m2": 20.0, "lowest_plasma_frequency_eV": 3.16, "highest_plasma_frequency_eV": 4.25, "resistivity_times_mean_free_path_along_best_axis_1e-16_ohm_m2": 17.4, "resistivity_times_mean_free_path_along_worst_axis_1e-16_ohm_m2": 24.9}, "structure": {"cell": {"a": 7.477, "b": 4.272, "c": 11.854}, "sites": [["Ba", "2a", 0, 0, 0], ["Sr", "2b", 0.5, 0, 0.0837], ["Pd", "2a", 0, 0, 0.2661], ["Pd", "2b", 0.5, 0, 0.8177], ["Al", "4c", 0.1904, 0, 0.7281], ["Al", "4c", 0.316, 0, 0.3528]], "relaxed_in": "r²SCAN", "starting_structure": "a calculated one from the Open Quantum Materials Database"}, "ground_state": {"method": "r²SCAN", "program": "dft", "energy_above_hull_meV_per_atom": 10, "magnetic_order": "none"}, "notes_on_the_results": {"notes": ["The plasma frequency is 4.25 eV along b, 4.03 along a and 3.16 along c, with a root mean square of 3.84. On their own k-mesh, these sums have 0.41 states per eV and atom at the Fermi level.", "The resistivity times λ is 17.4 × 10⁻¹⁶ Ω m² along b, 19.0 along a and 24.9 along c, with a harmonic mean of 20.0."]}, "run_times": {"this_property": ["r²SCAN single point with band energies (8 atoms, 240 k-points, bands at 83 k-points): 29 s on 4 vCPUs (AMD EPYC).", "r²SCAN single point with band energies, 6 runs (8 atoms, 240 k-points): from 12 s (bands at 320 k-points) to 24 s (bands at 1,304 k-points) on 16 vCPUs (AMD EPYC), summing to 96 s.", "BoltzTraP2, band interpolation and Boltzmann transport, 4 runs (8 atoms, 6 bands): from 5 s (83 irreducible k-points) to 15 s (1,304 irreducible k-points) on 4 vCPUs (AMD EPYC), summing to 32 s.", "Together these used 30 vCPU-minutes."]}}